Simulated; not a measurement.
{"material": "amorphous SiO₂/largely crystalline HfO₂ with an oxide layer of 75% Po and 25% La", "family": "dipole layers between amorphous silica and largely crystalline hafnia", "design": {"dopant": "La", "codopant": "Po", "share": 75}, "added_cations_1e14_per_cm2": {"La": 1.81, "Po": 5.44}, "method": "Learned potentials made this structure. NEP89 quenched the two films, and PET-MAD relaxed them, and then, with every mass set to 25 u, melted the middle of the stack at 5000 K, held it at 3200 K for 4.5 ps, cooled it to 1400 K in 9 ps and then to 100 K, and relaxed it. r²SCAN at 500 eV (PAW, Γ point, dipole correction) then relaxed it for up to 12 steps, towards 0.12 eV/Å. Atoms tagged 0 stayed where the potentials put them, and those tagged 2 moved as one body. The undoped stacks' and crystalline oxides' values were calculated beforehand in the DFT code, with the same PAW files. A threshold shift is the vacuum step of a blank, which is the same stack with a layer of HfO₂, less this stack's.", "check_against_measurements": "This method missed its check: for six elements, differences between mean shifts were 0.32 V off, where 0.25 was allowed and predicting no change gives 0.44. That supports a large change's direction, and not its size. The other quantities are unchecked. No measured shift was compared for Po.", "limits": "There is no silicon channel, gate metal or fixed charge, and the layer was put at the interface by hand. The potentials have no explicit long-range electrostatics. PET-MAD's energies favour large dipoles more than r²SCAN's do, so it probably exaggerates differences between layers. The slab's free faces can set its gap. The melt's height is fixed by an assumed volume for each oxide, which the added thickness mostly repeats.", "note": "This is one small glass. Its step scatters from glass to glass by 0.6 to 1.2 V, depending on the layer, so only the mean of many is a prediction. A state's shares are as the DFT code divides it among the atoms, and another division would give other shares.", "zero_of_the_shifts": "The blank only adds HfO₂ to HfO₂, which should shift nothing, yet its vacuum step lies 0.26 ± 0.05 V from that of the stack with no layer, for an unknown cause. So the zero of these shifts is unsure by about that much, and those from the blank were mostly more negative than the measured ones.", "threshold_shift_of_all_cells_V": {"mean": -0.697, "standard_error": 0.066, "cells": 127, "mean_from_the_stack_with_no_layer": -0.438}, "r2SCAN": {"vacuum_step_hafnia_less_silica_eV": -0.281, "slab_gap_eV": 3.669, "highest_filled_state_shares": {"O": 0.95, "Si": 0.0, "Hf": 0.05, "La": 0.0, "Po": 0.0}, "lowest_empty_state_shares": {"O": 0.47, "Si": 0.02, "Hf": 0.04, "La": 0.02, "Po": 0.45}, "threshold_shift_V": -1.269, "largest_force_left_eV_per_angstrom": 0.559, "dopants": {"La": {"effective_coordination_number": 6.21, "oxygen_bond_angstrom": 2.464, "share_of_its_oxygens_on_Si": 0.33, "share_of_its_oxygens_on_Hf": 0.33}, "Po": {"effective_coordination_number": 4.01, "oxygen_bond_angstrom": 2.103, "share_of_its_oxygens_on_Si": 0.22, "share_of_its_oxygens_on_Hf": 0.57}}, "Si_O_Si_bridges": 44, "oxygens_on_one_Si": 8, "O_O_bonds": 0}, "structure_from_the_learned_potentials": {"cell_angstrom": [10.5, 10.5, 30.0], "elements": "O O Si O O O O O O O Si O O O Si Si O O Si Si O O Si Si O O Si O Si Si O Si Si Si Si Si O Si Si O Si O Si O O O O O Si O O O O O O Si O O O O O O O Si O O Si O O O O O Hf O O Hf O O O O O Hf Hf Hf O Hf O O O O Hf O O O Hf O O Hf Hf O O O O O O O Hf O O O Hf Hf Hf O O O O O O O O Hf O O O Hf Hf Hf O Hf O Hf O O Hf O O O O Hf Hf Hf O O O O O La Po O O Po Po O O O O Po O O Po O O O Po O La", "tags": "01011101001011010000100101111100011100000000010100001111011111011111100021121221221111222221221111221121121221112112212122112112122221121122122111111111111111111111111", "positions_angstrom": [[8.918, 8.432, 8.529], [3.751, 9.975, 12.742], [9.775, 1.052, 7.295], [7.972, 10.086, 10.277], [0.118, 10.266, 10.674], [5.681, 0.291, 11.2], [4.837, 8.443, 8.127], [0.005, 7.208, 13.35], [6.283, 1.078, 8.743], [0.777, 1.049, 6.708], [9.502, 6.77, 14.59], [5.702, 6.305, 5.698], [1.609, 0.527, 13.26], [4.967, 6.364, 10.027], [7.134, 6.383, 6.571], [2.243, 9.538, 13.246], [3.78, 4.45, 5.443], [2.109, 9.531, 5.583], [1.842, 8.138, 6.424], [5.511, 2.351, 8.097], [4.098, 7.063, 14.909], [2.535, 3.349, 7.397], [4.111, 5.93, 6.094], [8.674, 3.341, 10.576], [6.579, 3.515, 7.874], [8.398, 4.482, 11.701], [0.382, 1.317, 10.152], [3.459, 6.036, 12.002], [0.448, 7.542, 11.832], [9.342, 9.267, 9.991], [4.159, 5.885, 7.718], [8.142, 3.76, 7.596], [2.794, 3.078, 8.966], [7.689, 2.782, 14.756], [2.206, 5.132, 11.335], [7.462, 5.114, 12.87], [8.94, 2.442, 6.996], [2.239, 0.499, 6.281], [9.228, 8.556, 6.938], [8.087, 7.658, 6.169], [5.133, 6.892, 8.561], [8.111, 5.044, 6.571], [3.501, 2.99, 6.132], [4.367, 2.756, 9.166], [4.866, 2.257, 6.623], [1.822, 4.195, 12.568], [2.849, 6.98, 5.775], [6.095, 5.778, 12.315], [3.508, 9.333, 8.456], [3.264, 0.193, 7.562], [6.653, 6.576, 8.113], [2.259, 8.384, 7.993], [9.656, 8.024, 10.98], [1.036, 6.237, 11.069], [10.096, 2.55, 10.914], [4.56, 9.642, 11.395], [0.204, 7.961, 6.481], [2.506, 4.378, 9.92], [7.511, 2.206, 10.699], [1.323, 9.484, 17.314], [10.1, 7.635, 18.693], [5.029, 2.584, 20.803], [8.663, 4.085, 9.107], [6.888, 0.78, 10.236], [3.619, 9.637, 10.045], [7.785, 1.334, 14.028], [4.921, 6.603, 11.599], [1.829, 1.874, 9.629], [5.17, 0.872, 17.38], [9.102, 10.183, 6.686], [2.8, 1.732, 5.35], [9.939, 0.973, 8.915], [10.324, 7.965, 24.223], [3.431, 10.29, 19.107], [1.528, 7.796, 20.489], [6.823, 2.718, 24.226], [1.6, 5.088, 20.921], [1.576, 4.011, 24.597], [3.324, 1.242, 22.836], [9.943, 10.19, 18.845], [10.322, 9.217, 22.64], [3.324, 2.716, 24.224], [5.122, 1.03, 19.429], [1.565, 6.362, 19.025], [8.612, 7.763, 20.83], [8.582, 6.333, 19.368], [8.574, 1.572, 24.65], [3.324, 6.493, 22.838], [6.825, 6.492, 22.837], [8.572, 9.261, 24.598], [8.574, 5.38, 23.125], [8.629, 10.351, 21.0], [10.325, 6.495, 22.834], [1.573, 1.57, 24.648], [10.256, 8.937, 20.433], [10.17, 2.286, 18.966], [10.302, 0.221, 15.483], [10.304, 3.717, 20.484], [3.324, 7.966, 24.225], [5.073, 1.57, 24.649], [3.462, 7.622, 18.818], [6.772, 10.295, 19.266], [10.323, 1.244, 22.837], [2.11, 8.701, 14.623], [6.901, 7.504, 18.966], [5.074, 6.82, 24.65], [5.163, 6.326, 19.208], [6.823, 9.216, 22.641], [10.323, 3.967, 22.643], [5.06, 5.116, 20.916], [6.818, 8.856, 20.577], [8.443, 1.102, 19.321], [6.825, 7.965, 24.224], [5.236, 5.812, 17.142], [10.34, 5.128, 19.004], [5.07, 4.011, 24.598], [8.57, 4.012, 24.6], [3.438, 2.397, 18.812], [6.824, 1.243, 22.838], [9.08, 7.993, 15.589], [8.576, 6.82, 24.65], [5.074, 0.13, 23.125], [6.924, 5.026, 19.057], [1.613, 2.56, 20.623], [3.323, 3.966, 22.64], [3.332, 3.784, 20.494], [6.816, 3.668, 20.532], [1.572, 0.131, 23.122], [8.628, 5.101, 20.998], [5.073, 5.381, 23.125], [5.073, 9.26, 24.598], [8.572, 0.131, 23.125], [6.823, 3.965, 22.642], [3.307, 5.075, 18.927], [3.354, 8.88, 20.509], [1.572, 9.261, 24.596], [1.444, 10.349, 20.837], [8.545, 2.579, 20.798], [3.324, 9.215, 22.64], [10.324, 2.716, 24.226], [9.828, 9.409, 16.862], [1.573, 5.381, 23.125], [1.572, 6.82, 24.65], [8.143, 0.144, 17.117], [5.199, 8.189, 11.744], [1.917, 6.78, 16.914], [5.03, 10.27, 21.069], [1.969, 5.68, 14.618], [10.234, 1.596, 14.058], [3.644, 4.051, 14.872], [5.797, 8.703, 16.486], [3.129, 2.357, 13.737], [5.947, 6.909, 15.608], [1.403, 2.644, 14.824], [9.237, 3.132, 15.089], [6.772, 2.303, 18.989], [5.072, 7.764, 20.734], [1.6, 1.123, 19.088], [10.326, 5.657, 15.341], [1.671, 8.584, 12.053], [6.439, 0.302, 15.94], [8.168, 6.276, 13.748], [6.734, 2.543, 16.048], [4.126, 1.434, 15.193], [2.961, 8.526, 16.624], [6.967, 3.968, 13.894], [4.609, 3.269, 16.822]]}, "structure_after_r2SCAN": {"cell_angstrom": [10.5, 10.5, 30.0], "elements": "O O Si O O O O O O O Si O O O Si Si O O Si Si O O Si Si O O Si O Si Si O Si Si Si Si Si O Si Si O Si O Si O O O O O Si O O O O O O Si O O O O O O O Si O O Si O O O O O Hf O O Hf O O O O O Hf Hf Hf O Hf O O O O Hf O O O Hf O O Hf Hf O O O O O O O Hf O O O Hf Hf Hf O O O O O O O O Hf O O O Hf Hf Hf O Hf O Hf O O Hf O O O O Hf Hf Hf O O O O O La Po O O Po Po O O O O Po O O Po O O O Po O La", "tags": "01011101001011010000100101111100011100000000010100001111011111011111100021121221221111222221221111221121121221112112212122112112122221121122122111111111111111111111111", "positions_angstrom": [[8.918, 8.432, 8.529], [3.628, 9.976, 12.717], [9.775, 1.052, 7.295], [7.95, 10.074, 10.268], [0.11, 10.228, 10.641], [5.646, 0.226, 11.197], [4.837, 8.443, 8.127], [-0.067, 6.912, 13.307], [6.283, 1.078, 8.743], [0.777, 1.049, 6.708], [9.267, 6.704, 14.499], [5.702, 6.305, 5.698], [1.43, 0.556, 13.108], [4.99, 6.371, 10.021], [7.134, 6.383, 6.571], [2.103, 9.58, 13.236], [3.78, 4.45, 5.443], [2.109, 9.531, 5.583], [1.842, 8.138, 6.424], [5.511, 2.351, 8.097], [3.491, 6.859, 14.86], [2.535, 3.349, 7.397], [4.111, 5.93, 6.094], [8.644, 3.31, 10.566], [6.579, 3.515, 7.874], [8.31, 4.443, 11.685], [0.375, 1.3, 10.16], [3.343, 6.015, 11.904], [0.36, 7.463, 11.835], [9.318, 9.248, 10.008], [4.159, 5.885, 7.718], [8.142, 3.76, 7.596], [2.794, 3.078, 8.966], [7.506, 2.585, 14.711], [2.092, 5.136, 11.272], [7.31, 5.007, 12.833], [8.94, 2.442, 6.996], [2.239, 0.499, 6.281], [9.228, 8.556, 6.938], [8.087, 7.658, 6.169], [5.133, 6.892, 8.561], [8.111, 5.044, 6.571], [3.501, 2.99, 6.132], [4.367, 2.756, 9.166], [4.866, 2.257, 6.623], [1.642, 4.182, 12.464], [2.849, 6.98, 5.775], [5.901, 5.634, 12.317], [3.508, 9.333, 8.456], [3.264, 0.193, 7.562], [6.653, 6.576, 8.113], [2.259, 8.384, 7.993], [9.552, 8.027, 11.05], [0.95, 6.253, 10.93], [10.059, 2.523, 10.912], [4.495, 9.602, 11.418], [0.204, 7.961, 6.481], [2.463, 4.383, 9.872], [7.474, 2.18, 10.702], [1.027, 9.16, 17.383], [9.346, 7.673, 18.393], [4.697, 2.258, 20.734], [8.663, 4.085, 9.107], [6.854, 0.752, 10.244], [3.581, 9.598, 10.05], [7.664, 1.171, 13.939], [4.812, 6.557, 11.58], [1.828, 1.866, 9.64], [4.872, 0.51, 17.235], [9.102, 10.183, 6.686], [2.8, 1.732, 5.35], [9.939, 0.973, 8.915], [9.955, 7.638, 24.106], [3.074, 10.016, 18.987], [1.074, 7.52, 20.231], [6.454, 2.391, 24.109], [1.268, 4.776, 20.796], [1.208, 3.684, 24.48], [2.955, 0.915, 22.719], [9.737, 10.131, 18.847], [9.953, 8.89, 22.523], [2.955, 2.389, 24.106], [4.753, 0.74, 19.313], [1.364, 6.01, 18.9], [8.238, 7.466, 20.747], [8.172, 6.122, 19.229], [8.205, 1.245, 24.533], [2.955, 6.166, 22.721], [6.456, 6.165, 22.72], [8.203, 8.934, 24.481], [8.205, 5.053, 23.008], [8.257, 10.061, 20.872], [9.956, 6.168, 22.717], [1.204, 1.243, 24.531], [9.849, 8.697, 20.333], [9.813, 2.148, 18.814], [10.262, 0.267, 15.79], [9.954, 3.508, 20.348], [2.955, 7.639, 24.108], [4.704, 1.243, 24.532], [3.138, 7.328, 18.747], [6.441, 10.06, 19.17], [9.954, 0.917, 22.72], [1.907, 8.965, 14.704], [6.478, 7.28, 18.862], [4.705, 6.493, 24.533], [4.816, 6.072, 19.135], [6.454, 8.889, 22.524], [9.954, 3.64, 22.526], [4.696, 4.801, 20.793], [6.435, 8.597, 20.471], [8.086, 0.902, 19.215], [6.456, 7.638, 24.108], [4.849, 5.604, 17.025], [10.005, 5.049, 18.909], [4.7, 3.684, 24.481], [8.201, 3.685, 24.483], [3.165, 2.128, 18.694], [6.455, 0.916, 22.721], [8.931, 8.055, 15.32], [8.207, 6.493, 24.533], [4.705, -0.197, 23.008], [6.552, 4.786, 18.934], [1.244, 2.266, 20.512], [2.954, 3.639, 22.523], [2.989, 3.43, 20.393], [6.452, 3.405, 20.418], [1.203, -0.196, 23.005], [8.257, 4.808, 20.849], [4.704, 5.054, 23.008], [4.704, 8.933, 24.481], [8.203, -0.196, 23.008], [6.454, 3.638, 22.525], [2.963, 4.763, 18.807], [2.966, 8.618, 20.397], [1.203, 8.934, 24.479], [1.115, 10.033, 20.744], [8.179, 2.301, 20.69], [2.955, 8.888, 22.523], [9.955, 2.389, 24.109], [9.544, 9.141, 16.918], [1.204, 5.054, 23.008], [1.203, 6.493, 24.533], [7.848, -0.114, 17.053], [5.096, 8.137, 11.819], [1.554, 6.566, 16.85], [4.662, 9.965, 20.94], [1.532, 5.23, 14.711], [10.09, 1.442, 14.248], [3.599, 3.936, 14.78], [5.535, 8.378, 16.077], [2.997, 2.292, 13.636], [5.379, 6.539, 15.338], [1.284, 2.686, 14.748], [9.014, 2.963, 15.185], [6.388, 2.079, 18.837], [4.696, 7.475, 20.667], [1.183, 0.832, 18.974], [9.877, 5.54, 15.383], [1.54, 8.526, 12.126], [6.196, 0.033, 15.84], [7.933, 6.259, 13.65], [6.48, 2.288, 15.93], [3.865, 1.249, 15.06], [2.644, 8.304, 16.584], [6.866, 3.826, 13.844], [4.384, 2.975, 16.772]]}, "run_times": ["melt and quench of 2 cells with the learned potential PET-MAD, 64 runs (167 atoms): 2,121 to 5,614 s each on 4 vCPUs (AMD EPYC, Intel Xeon).", "r²SCAN relaxation, 128 runs (167 atoms): 525 to 2,650 s each on 16 vCPUs (AMD EPYC, Intel Xeon).", "HSE06 single point, 4 runs (167 atoms): 605 to 1,013 s each on 16 vCPUs (AMD EPYC)."]}